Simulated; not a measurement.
{"material": "amorphous Ho₀.₉Ge₀.₁O₁.₅₅ on monolayer WSe₂", "family": "amorphous insulators on monolayer channels", "design": {"channel": "WSe2", "host": "Ho", "guest": "Ge", "share": 0.1, "nitrogen": 0}, "what": "one periodic stack of amorphous Ho₀.₉Ge₀.₁O₁.₅₅ and monolayer WSe₂, with two interfaces", "formula": "Ho42W12Ge5H8O77Se24", "method": "A stack is periodic, with one perfect trigonal prismatic sheet of 12 formula units between the two faces of a film of the insulator. The film was melted and quenched alone by the learned potential PET-MAD, with every mass set to 25 u, and four hydrogens on each face, which extra anions balance (two H₂O in an oxide). Restraints kept it within 21 Å, the anions apart, and each hydrogen on an anion near its face. That potential, with D3's dispersion, laid the sheet on the film and set the stack's height. Then r²SCAN+rVV10 relaxed its atoms for up to about eight steps at Γ, and r²SCAN at one other k-point lined up the sheet and the film's middle by the potentials at their atoms. The insulator's edges are medians over 6 cells of the glass alone, which PET-MAD quenched and r²SCAN relaxed. They are from PBE0 with 1/ε∞ of exact exchange, in one snapshot of PET-MAD's zero-point and 300 K vibrations. The sheet is cut from the 2H crystal, as r²SCAN+rVV10 relaxes that. Its edges are the free sheet's in HSE06, each moved as spin–orbit coupling moves r²SCAN's. The code is our DFT code, but for the crystal, the spin–orbit shifts and the glass's ε∞, which are VASP's.", "check_against_measurements": {"summary": "This method failed its check, against 20 barriers for holes by photoemission on MoS₂ and WS₂ of one or more layers. A change of insulator was 1.31 eV off (root mean square), where 0.5 was allowed and predicting no change gives 1.28. The values were 1.0 eV off, and the worst, one each of TiO₂ and ZnO, 2.5 eV. Three changes of channel on silica were 0.95 eV off, against 0.57. Six conduction edges by internal photoemission were from 0.4 eV too low to 1.4 eV too high. These figures are from before hydrogen was tethered to the anions in the melt. The channel's gap, which the barrier for electrons subtracts, is unchecked, as are the density, the permittivity and the bonds.", "properties": {}}, "known_limit": "Where our DFT code holds a lanthanide's 4f shell in the core, it uses pslibrary's PAW files with an added f projector. That projector was set by agreement with VASP, so a repeat in VASP isn't wholly independent.", "caveats": ["The barriers rest on the dipoles of the film's faces, which the potential and the assumed amount of hydrogen set, and the standard errors leave that out. The potential feels no long-range field, and nothing keeps a film unpolarised. So a stack's barriers are for the film's middle, between faces whose own can differ by 2 eV. An insulator that is grown on a sheet may meet it quite differently, and its screening of the sheet's gap isn't included.", "A stack has a gap if r²SCAN gives it over 0.3 eV at its one k-point. The others are averaged in, and the mean is unsound if they are the majority.", "The learned potential treated Ho as Y. DFT has Ho with its 4f shell in the core, so the edges leave out any 4f levels.", "By our own rule, a cell is partly crystallised if its cations' strongest Bragg peak is over half a perfect crystal's. Glassy ones have 0.15 to 0.4 of it, and some lie between.", "The hybrid's gaps of these glasses can miss those of real films by about 2 eV either way. Silica's is 9.9 eV against a measured 8.9 (Afanas'ev and Stesmans, 2000).", "The quick quench leaves defects in some films, such as molecules of water, or silicon with under four anions."], "this_stack": {"electron_barrier_ev": 1.922, "hole_barrier_ev": 1.887, "r2scan_gap_at_one_k_point_ev": 2.258}, "mean_of_all_stacks": {"electron_barrier_ev": 2.484, "hole_barrier_ev": 1.325, "percent_with_a_gap": 100.0}, "partly_crystallised": false, "strongest_bragg_peak_of_the_cations": 0.312, "closest_pair_across_without_hydrogen": {"atoms": "Se–O", "angstrom": 2.92}, "hydrogens_on_no_anion": 0, "quench_ps": 14.4, "structure_from_learned_potential": {"lattice_angstrom": [[11.424, 0.0, 0.0], [-5.712, 9.894, 0.0], [0.0, 0.0, 26.355]], "sites_fractional": [["W", 0.147, 0.6612, 0.0461], ["Se", 0.8133, 0.3262, 0.9862], ["Se", 0.8137, 0.3285, 0.1102], ["W", 0.3115, 0.9941, 0.0457], ["Se", 0.9795, 0.661, 0.9832], ["Se", 0.9802, 0.6629, 0.1087], ["W", 0.1469, 0.1637, 0.0452], ["Se", 0.8134, 0.8298, 0.9823], ["Se", 0.8136, 0.8284, 0.1087], ["W", 0.3145, 0.4953, 0.0465], ["Se", 0.9802, 0.1635, 0.9827], ["Se", 0.9808, 0.1608, 0.1097], ["W", 0.4806, 0.828, 0.0453], ["Se", 0.148, 0.4945, 0.9842], ["Se", 0.1483, 0.4966, 0.11], ["W", 0.4791, 0.3285, 0.0464], ["Se", 0.1462, 0.9958, 0.9821], ["Se", 0.1455, 0.9968, 0.1075], ["W", 0.6469, 0.6627, 0.0455], ["Se", 0.3146, 0.3298, 0.9824], ["Se", 0.3128, 0.3282, 0.1094], ["W", 0.8144, 0.9958, 0.0459], ["Se", 0.4796, 0.6609, 0.9822], ["Se", 0.4813, 0.6629, 0.1089], ["W", 0.6458, 0.1601, 0.0475], ["Se", 0.3125, 0.8274, 0.9825], ["Se", 0.3137, 0.8284, 0.1083], ["W", 0.8131, 0.4949, 0.0469], ["Se", 0.4791, 0.1606, 0.9847], ["Se", 0.4776, 0.1605, 0.1095], ["W", 0.9793, 0.8293, 0.0454], ["Se", 0.6468, 0.4941, 0.9834], ["Se", 0.6465, 0.4962, 0.1093], ["W", 0.9822, 0.3285, 0.0474], ["Se", 0.6478, 0.9968, 0.9829], ["Se", 0.6465, 0.993, 0.1094], ["Ho", 0.1737, 0.659, 0.3345], ["O", 0.7815, 0.6723, 0.8696], ["Ho", 0.003, 0.468, 0.6463], ["Ho", 0.8154, 0.4997, 0.8742], ["O", 0.2766, 0.2602, 0.6292], ["Ho", 0.3012, 0.1349, 0.8076], ["O", 0.472, 0.7774, 0.569], ["O", 0.3637, 0.1292, 0.5601], ["O", 0.486, 0.8927, 0.8608], ["O", 0.0259, 0.6223, 0.2723], ["Ho", 0.0778, 0.7794, 0.6044], ["O", 0.8649, 0.7031, 0.5717], ["O", 0.1971, 0.9436, 0.8486], ["Ho", 0.8304, 0.58, 0.3191], ["Ho", 0.9327, 0.3958, 0.4158], ["Ho", 0.6667, 0.2371, 0.631], ["O", 0.6953, 0.0513, 0.775], ["O", 0.8406, 0.6841, 0.4704], ["O", 0.5032, 0.1714, 0.692], ["O", 0.1057, 0.6109, 0.5857], ["O", 0.2145, 0.8731, 0.3028], ["O", 0.927, 0.7852, 0.2777], ["O", 0.2153, 0.1168, 0.7312], ["O", 0.6827, 0.4021, 0.4011], ["O", 0.5052, 0.7876, 0.7033], ["O", 0.945, 0.1134, 0.3732], ["O", 0.0167, 0.6574, 0.8311], ["O", 0.1825, 0.8635, 0.5206], ["Ho", 0.5406, 0.2099, 0.4582], ["Ho", 0.8012, 0.5028, 0.5328], ["O", 0.4649, 0.0005, 0.4834], ["O", 0.242, 0.4095, 0.2676], ["Ho", 0.6527, 0.107, 0.8453], ["Ho", 0.2878, 0.6382, 0.7249], ["Ge", 0.0314, 0.1855, 0.8229], ["O", 0.5556, 0.6005, 0.5971], ["Ho", 0.9779, 0.8365, 0.8385], ["O", 0.8354, 0.3563, 0.5763], ["Ho", 0.7365, 0.6151, 0.6408], ["O", 0.2978, 0.9049, 0.6317], ["O", 0.1902, 0.4739, 0.6669], ["Ho", 0.6019, 0.3273, 0.756], ["O", 0.4883, 0.1509, 0.3728], ["O", 0.1268, 0.4561, 0.3682], ["O", 0.9386, 0.6314, 0.6614], ["O", 0.0227, 0.285, 0.5715], ["O", 0.8262, 0.9803, 0.5786], ["O", 0.4972, 0.118, 0.7971], ["Ge", 0.6441, 0.2836, 0.3494], ["Ho", 0.6489, 0.8859, 0.6329], ["O", 0.1369, 0.8547, 0.1988], ["Ho", 0.9813, 0.9573, 0.7136], ["O", 0.746, 0.2167, 0.4609], ["O", 0.0476, 0.9255, 0.4088], ["O", 0.063, 0.5443, 0.7352], ["Ho", 0.0626, 0.1295, 0.4446], ["O", 0.6676, 0.3808, 0.2964], ["O", 0.3002, 0.1186, 0.4559], ["O", 0.3076, 0.8299, 0.7573], ["O", 0.586, 0.402, 0.4995], ["Ho", 0.5068, 0.9849, 0.7305], ["O", 0.4753, 0.5757, 0.4002], ["Ho", 0.9065, 0.5959, 0.7439], ["O", 0.6824, 0.5351, 0.7214], ["O", 0.681, 0.062, 0.6727], ["Ho", 0.6449, 0.5672, 0.4331], ["Ho", 0.8173, 0.1642, 0.5331], ["Ho", 0.13, 0.264, 0.327], ["O", 0.231, 0.2718, 0.3956], ["O", 0.3627, 0.6619, 0.3055], ["O", 0.0828, 0.0425, 0.5238], ["Ho", 0.3811, 0.4828, 0.8249], ["Ho", 0.0451, 0.1244, 0.6004], ["O", 0.5726, 0.664, 0.8225], ["Ho", 0.4457, 0.3681, 0.5702], ["Ho", 0.2718, 0.4647, 0.428], ["O", 0.6553, 0.2848, 0.8856], ["O", 0.925, 0.7867, 0.7619], ["O", 0.0774, 0.9596, 0.641], ["O", 0.6221, 0.0736, 0.5762], ["O", 0.7724, 0.2405, 0.3557], ["O", 0.9763, 0.0203, 0.8029], ["O", 0.6131, 0.7061, 0.497], ["Ho", 0.8302, 0.846, 0.5168], ["O", 0.9708, 0.5269, 0.4832], ["O", 0.3836, 0.509, 0.7427], ["O", 0.5659, 0.8729, 0.3914], ["O", 0.2664, 0.6298, 0.4712], ["O", 0.6311, 0.4073, 0.6066], ["Ho", 0.0338, 0.4552, 0.8123], ["Ho", 0.8494, 0.183, 0.7236], ["O", 0.7385, 0.9186, 0.3083], ["Ho", 0.4133, 0.9328, 0.5621], ["Ho", 0.2601, 0.7927, 0.834], ["O", 0.8416, 0.0207, 0.4715], ["O", 0.9085, 0.2157, 0.8505], ["O", 0.9739, 0.5941, 0.3778], ["Ho", 0.7468, 0.0633, 0.4036], ["O", 0.2518, 0.5876, 0.8179], ["O", 0.8134, 0.3382, 0.6929], ["O", 0.1281, 0.072, 0.3148], ["Ge", 0.4875, 0.6438, 0.5442], ["Ho", 0.3992, 0.8238, 0.4403], ["O", 0.7996, 0.4116, 0.7985], ["O", 0.7632, 0.8109, 0.6797], ["O", 0.7421, 0.6925, 0.3591], ["Ho", 0.2168, 0.3221, 0.7019], ["Ho", 0.2522, 0.0244, 0.3667], ["O", 0.1985, 0.2536, 0.8452], ["Ho", 0.925, 0.9183, 0.3395], ["Ho", 0.1219, 0.4844, 0.5287], ["Ge", 0.0796, 0.7948, 0.2606], ["O", 0.9785, 0.4573, 0.8941], ["Ho", 0.608, 0.6829, 0.7428], ["Ho", 0.5613, 0.7247, 0.3408], ["O", 0.0602, 0.2942, 0.7683], ["O", 0.0572, 0.3248, 0.4644], ["O", 0.2391, 0.8212, 0.3979], ["Ge", 0.2348, 0.0369, 0.5135], ["Ho", 0.2995, 0.0866, 0.6576], ["O", 0.4598, 0.3469, 0.8035], ["O", 0.9927, 0.1449, 0.6807], ["O", 0.3495, 0.4824, 0.5274], ["Ho", 0.0432, 0.7347, 0.4445], ["H", 0.7359, 0.9855, 0.2876], ["H", 0.3213, 0.5706, 0.2889], ["H", 0.267, 0.4097, 0.233], ["H", 0.2255, 0.9326, 0.2024], ["H", 0.698, 0.6704, 0.8552], ["H", 0.5164, 0.8273, 0.8575], ["H", 0.9514, 0.3646, 0.9024], ["H", 0.5856, 0.2612, 0.9108]]}, "structure_after_r2scan": {"lattice_angstrom": [[11.424, 0.0, 0.0], [-5.712, 9.894, 0.0], [0.0, 0.0, 26.355]], "sites_fractional": [["W", 0.1389, 0.6639, 0.0432], ["Se", 0.8049, 0.3285, 0.9822], ["Se", 0.8056, 0.3317, 0.1075], ["W", 0.3036, 0.9968, 0.043], ["Se", 0.9724, 0.6646, 0.9796], ["Se", 0.9721, 0.6651, 0.1064], ["W", 0.1391, 0.1653, 0.0428], ["Se", 0.8059, 0.8331, 0.9792], ["Se", 0.8058, 0.8316, 0.1063], ["W", 0.3071, 0.4988, 0.0437], ["Se", 0.9729, 0.1663, 0.9797], ["Se", 0.9729, 0.1642, 0.1068], ["W", 0.4723, 0.8314, 0.0425], ["Se", 0.141, 0.4976, 0.9806], ["Se", 0.1405, 0.4992, 0.1074], ["W", 0.4721, 0.3309, 0.0434], ["Se", 0.1384, 0.9987, 0.979], ["Se", 0.1377, 0.9988, 0.106], ["W", 0.6397, 0.6655, 0.0425], ["Se", 0.3066, 0.3324, 0.9797], ["Se", 0.3055, 0.331, 0.1067], ["W", 0.8062, 0.9989, 0.0431], ["Se", 0.4722, 0.6645, 0.9791], ["Se", 0.4742, 0.6664, 0.1064], ["W", 0.6376, 0.164, 0.0442], ["Se", 0.3043, 0.8305, 0.9793], ["Se", 0.3058, 0.8309, 0.1061], ["W", 0.8056, 0.4978, 0.0435], ["Se", 0.4707, 0.1629, 0.9807], ["Se", 0.4699, 0.1635, 0.107], ["W", 0.9719, 0.8319, 0.0428], ["Se", 0.6385, 0.497, 0.9798], ["Se", 0.639, 0.4988, 0.1064], ["W", 0.9738, 0.3321, 0.0442], ["Se", 0.6396, 0.0, 0.9797], ["Se", 0.6384, 0.9968, 0.1066], ["Ho", 0.1743, 0.6606, 0.3385], ["O", 0.7861, 0.6735, 0.8661], ["Ho", 0.0011, 0.4675, 0.6467], ["Ho", 0.8138, 0.4977, 0.8708], ["O", 0.277, 0.2584, 0.6281], ["Ho", 0.299, 0.1322, 0.8045], ["O", 0.4769, 0.7775, 0.5697], ["O", 0.3679, 0.1282, 0.5618], ["O", 0.4823, 0.8904, 0.8578], ["O", 0.0271, 0.6224, 0.2771], ["Ho", 0.0799, 0.7783, 0.6049], ["O", 0.8685, 0.7035, 0.5727], ["O", 0.1978, 0.9411, 0.845], ["Ho", 0.835, 0.5814, 0.3245], ["Ho", 0.9367, 0.3949, 0.4185], ["Ho", 0.6671, 0.2355, 0.6315], ["O", 0.6943, 0.0589, 0.7754], ["O", 0.8454, 0.6814, 0.4731], ["O", 0.5029, 0.1691, 0.6917], ["O", 0.1023, 0.6076, 0.5858], ["O", 0.2159, 0.8742, 0.3063], ["O", 0.9292, 0.7857, 0.2838], ["O", 0.2158, 0.1169, 0.7291], ["O", 0.6881, 0.4028, 0.405], ["O", 0.5055, 0.786, 0.7026], ["O", 0.9472, 0.1132, 0.3773], ["O", 0.0169, 0.6541, 0.8289], ["O", 0.1848, 0.8628, 0.5224], ["Ho", 0.5453, 0.2091, 0.4604], ["Ho", 0.8056, 0.5013, 0.5351], ["O", 0.468, 0.9986, 0.4849], ["O", 0.2685, 0.4132, 0.2786], ["Ho", 0.6411, 0.1052, 0.8447], ["Ho", 0.2869, 0.6346, 0.7243], ["Ge", 0.0355, 0.1854, 0.8203], ["O", 0.5563, 0.5965, 0.5994], ["Ho", 0.9816, 0.8352, 0.8343], ["O", 0.8362, 0.352, 0.5784], ["Ho", 0.7398, 0.6161, 0.6408], ["O", 0.2985, 0.9041, 0.6315], ["O", 0.1873, 0.4717, 0.6663], ["Ho", 0.6027, 0.3259, 0.7538], ["O", 0.4921, 0.1518, 0.3765], ["O", 0.1278, 0.4554, 0.3701], ["O", 0.9387, 0.6282, 0.6607], ["O", 0.0238, 0.2803, 0.5693], ["O", 0.8291, 0.9787, 0.5795], ["O", 0.4945, 0.1176, 0.796], ["Ge", 0.6487, 0.2847, 0.3531], ["Ho", 0.6514, 0.8869, 0.6329], ["O", 0.1301, 0.8489, 0.2014], ["Ho", 0.9817, 0.9567, 0.7112], ["O", 0.7494, 0.2157, 0.464], ["O", 0.0512, 0.9249, 0.4136], ["O", 0.0619, 0.5421, 0.7342], ["Ho", 0.0648, 0.1323, 0.4478], ["O", 0.6747, 0.3841, 0.3005], ["O", 0.3077, 0.1179, 0.4575], ["O", 0.3093, 0.8278, 0.7554], ["O", 0.5912, 0.3999, 0.5022], ["Ho", 0.5083, 0.9846, 0.7295], ["O", 0.4809, 0.5775, 0.4052], ["Ho", 0.9059, 0.5932, 0.7423], ["O", 0.683, 0.534, 0.7209], ["O", 0.6833, 0.0611, 0.6735], ["Ho", 0.6491, 0.5653, 0.4372], ["Ho", 0.8178, 0.1602, 0.5355], ["Ho", 0.1322, 0.2608, 0.3314], ["O", 0.2327, 0.272, 0.3992], ["O", 0.3664, 0.6651, 0.314], ["O", 0.0884, 0.0442, 0.525], ["Ho", 0.3807, 0.4784, 0.8212], ["Ho", 0.0467, 0.1226, 0.6002], ["O", 0.5699, 0.6596, 0.819], ["Ho", 0.4511, 0.3686, 0.5711], ["Ho", 0.2735, 0.4672, 0.4284], ["O", 0.6434, 0.2863, 0.8843], ["O", 0.9393, 0.7891, 0.7584], ["O", 0.0793, 0.9588, 0.6404], ["O", 0.6232, 0.0687, 0.5783], ["O", 0.7765, 0.2409, 0.3599], ["O", 0.9779, 0.0191, 0.8002], ["O", 0.6229, 0.7049, 0.5006], ["Ho", 0.8372, 0.8457, 0.5179], ["O", 0.9732, 0.5238, 0.4858], ["O", 0.3825, 0.5045, 0.7405], ["O", 0.5719, 0.8737, 0.3956], ["O", 0.2668, 0.6301, 0.4724], ["O", 0.6355, 0.4082, 0.6078], ["Ho", 0.0343, 0.4537, 0.8108], ["Ho", 0.8496, 0.1829, 0.7232], ["O", 0.7434, 0.9132, 0.3127], ["Ho", 0.4159, 0.9307, 0.5632], ["Ho", 0.2588, 0.7898, 0.8309], ["O", 0.8459, 0.022, 0.4741], ["O", 0.9193, 0.222, 0.8497], ["O", 0.9787, 0.5941, 0.3819], ["Ho", 0.7506, 0.0646, 0.4078], ["O", 0.2515, 0.5854, 0.8146], ["O", 0.8109, 0.3359, 0.6934], ["O", 0.1292, 0.0703, 0.3205], ["Ge", 0.493, 0.643, 0.546], ["Ho", 0.4011, 0.8235, 0.4418], ["O", 0.7983, 0.4108, 0.7968], ["O", 0.764, 0.8099, 0.6795], ["O", 0.7465, 0.6915, 0.3646], ["Ho", 0.2141, 0.3194, 0.6995], ["Ho", 0.2536, 0.0223, 0.371], ["O", 0.203, 0.2506, 0.8416], ["Ho", 0.9279, 0.9172, 0.3454], ["Ho", 0.1246, 0.4823, 0.5298], ["Ge", 0.0802, 0.7949, 0.2645], ["O", 0.9706, 0.4513, 0.8919], ["Ho", 0.603, 0.6769, 0.7398], ["Ho", 0.5666, 0.7251, 0.3463], ["O", 0.0633, 0.2951, 0.7662], ["O", 0.0625, 0.3277, 0.465], ["O", 0.2413, 0.8223, 0.4007], ["Ge", 0.2395, 0.0369, 0.5148], ["Ho", 0.3005, 0.0865, 0.6563], ["O", 0.4634, 0.3433, 0.8042], ["O", 0.9935, 0.1452, 0.6798], ["O", 0.3548, 0.4828, 0.5284], ["Ho", 0.0477, 0.7319, 0.4485], ["H", 0.7392, 0.9839, 0.2945], ["H", 0.33, 0.5728, 0.2986], ["H", 0.3127, 0.4103, 0.2481], ["H", 0.2211, 0.9246, 0.2026], ["H", 0.7031, 0.6729, 0.8525], ["H", 0.5136, 0.826, 0.8531], ["H", 0.9472, 0.3557, 0.8928], ["H", 0.558, 0.2825, 0.8792]]}, "definitions": "The barrier for holes is the channel's valence edge less the insulator's, and that for electrons is the insulator's conduction edge less the channel's. By our own rule, the glass's valence edge passes over one filled level for every 20 anions, which in oxides usually puts it 0.2 to 0.7 eV under the highest, and with nitrogen can put it further. Its conduction edge passes over up to as many empty levels that are spread over fewer than ten atoms.", "run_times": ["r²SCAN and HSE06 on the channel in our DFT code, 2 runs (3 to 12 atoms): 24 to 45 s each on 16 vCPUs (AMD EPYC, Intel Xeon).", "melt, quench and vibrations of the glass with PET-MAD, 6 runs (102 atoms): 1,863 to 2,447 s each on 4 vCPUs (AMD EPYC).", "r²SCAN relaxation of the glass in our DFT code, 6 runs (102 atoms): 233 to 535 s each on 16 vCPUs (AMD EPYC, Intel Xeon).", "levels of the glass in our DFT code, once with HSE06 and twice with dielectric-dependent PBE0, 6 runs (102 atoms): 219 to 376 s each on 16 vCPUs (AMD EPYC).", "melt and quench of the film with PET-MAD, 16 runs (132 atoms): 800 to 4,768 s each on 4 vCPUs (AMD EPYC, Intel Xeon).", "relaxation of the sheet on the film with PET-MAD and D3, 16 runs (168 atoms): 391 to 791 s each on 4 vCPUs (AMD EPYC).", "r²SCAN+rVV10 relaxation of the stack in our DFT code, 16 runs (168 atoms): 92 to 549 s each on 16 vCPUs (AMD EPYC, Intel Xeon)."]}